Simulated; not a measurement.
{"formula": "SrBi2Ta2O9", "space_group": "Cmc2_1", "property": "Seebeck coefficient against doping and temperature", "of": {"carriers": "holes"}, "method": {"name": "Boltzmann equation at a constant relaxation time, on HSE06's bands with spin–orbit coupling, as our own script fitted them to its levels and r²SCAN's", "program": "The DFT code and BoltzTraP2 26.3.1", "known_error": "In our only tests with gaps over 1 eV in r²SCAN, on three oxides and TiCoSb, whose gaps reach 2.2 eV, it fell short of all 14 measured coefficients, typically by a third. Our checks add no k-points between the lines that a note describes, so a value can occasionally be off by several times what they show, above all where many bands cross near an edge, as in a supercell."}, "notes": ["Each mass is that of one parabolic band with as many holes and the same conductivity or Seebeck coefficient.", "While one sign of carrier conducts, the coefficient depends on how the relaxation time changes with energy, and not on its length. The second set of values has scattering in proportion to the density of states, which in doped crystals missed measurements by more, nearly always falling short, and sometimes had the wrong sign.", "Doping only moves the Fermi level in the static crystal's bands, which is crude at 10²¹ per cm³. Phonon drag and polarons are left out, and whether the crystal can be so doped or so heated isn't calculated.", "The remaining notes are on the crystal's structure and ground state.", "A crystal with this formula and space group has been made, but this one began from another, predicted structure, and needn't have the same arrangement of atoms.", "Without spin–orbit coupling, a wide gap in r²SCAN+rVV10 of an oxide of Bi is typically within about 10% of the measured edge of absorption.", "With spin–orbit coupling a gap in r²SCAN+rVV10 is usually too narrow, so it needn't be nearer the real one than the gap without."], "caution": "Some of these results are doubtful; see the notes after them.", "structure": {"cell": {"a": 30, "b": 5.529, "c": 5.512}, "sites": [["Sr", "4a", 0, 0.2452, 0], ["Bi", "8b", 0.1978, 0.2712, 0.564], ["Ta", "8b", 0.0691, 0.2536, 0.5001], ["O", "4a", 0, 0.2089, 0.5018], ["O", "8b", 0.0556, 0.5009, 0.7503], ["O", "8b", 0.0685, -0.0011, 0.2522], ["O", "8b", 0.131, 0.324, 0.5017], ["O", "8b", 0.2154, 0.39, 0.2151]], "relaxed_in": "r²SCAN+rVV10", "starting_structure": "a calculated one from the Materials Project"}, "values": {"net_doping_per_cm3": [1e+18, 1e+19, 1e+20, 1e+21], "seebeck_coefficient_microvolt_per_K": {"300 K": [728, 530, 336, 162], "600 K": [808, 610, 412, 217], "900 K": [839, 641, 442, 244]}, "seebeck_coefficient_with_scattering_by_density_of_states_microvolt_per_K": {"300 K": [625, 428, 239, 125], "600 K": [779, 581, 385, 211], "900 K": [830, 631, 434, 241]}, "seebeck_coefficient_by_axis_microvolt_per_K": {"a": {"300 K": [684, 485, 285, 72], "600 K": [null, null, null, null], "900 K": [null, null, null, null]}, "b": {"300 K": [738, 540, 348, 176], "600 K": [817, 619, 420, 223], "900 K": [842, 644, 445, 245]}, "c": {"300 K": [722, 524, 330, 155], "600 K": [804, 605, 407, 213], "900 K": [837, 639, 440, 242]}}, "conductivity_over_relaxation_time_1e18_per_ohm_m_s": {"300 K": [0.0076, 0.076, 0.74, 6.4], "600 K": [0.0064, 0.064, 0.63, 6.1], "900 K": [0.0061, 0.061, 0.61, 6.0]}, "conductivity_over_relaxation_time_by_axis_1e18_per_ohm_m_s": {"a": {"300 K": [0.00043, 0.0043, 0.042, 0.28], "600 K": [null, null, null, null], "900 K": [null, null, null, null]}, "b": {"300 K": [0.0089, 0.089, 0.86, 7.8], "600 K": [0.0081, 0.081, 0.81, 8.0], "900 K": [0.008, 0.08, 0.8, 7.9]}, "c": {"300 K": [0.014, 0.13, 1.3, 11], "600 K": [0.011, 0.11, 1.1, 10], "900 K": [0.01, 0.1, 1.0, 10]}}, "fermi_level_below_the_valence_band_top_eV": {"300 K": [-0.15, -0.09, -0.03, 0.04], "600 K": [-0.36, -0.24, -0.12, 0.01], "900 K": [-0.59, -0.41, -0.23, -0.04]}, "conductivity_mass_in_electron_masses": {"300 K": [3.7, 3.7, 3.8, 4.4], "600 K": [4.4, 4.4, 4.5, 4.6], "900 K": [4.6, 4.6, 4.6, 4.7]}, "seebeck_mass_in_electron_masses": {"300 K": [6.1, 6.2, 6.3, 6.8], "600 K": [5.7, 5.7, 5.7, 5.5], "900 K": [4.8, 4.8, 4.8, 4.6]}, "highest_power_factor_over_relaxation_time_1e10_W_per_m_K2_s": {"300 K": 17, "600 K": 29, "900 K": 36}, "doping_at_that_power_factor_per_cm3": {"300 K": 1e+21, "600 K": 1e+21, "900 K": 1e+21}, "seebeck_coefficient_at_that_power_factor_microvolt_per_K": {"300 K": 162, "600 K": 217, "900 K": 244}, "gap_of_these_bands_eV": 3.3}, "ground_state": {"method": "r²SCAN+rVV10", "program": "dft", "energy_above_hull_meV_per_atom": 120, "magnetic_order": "none"}, "notes_on_the_results": {"notes": ["The bands are r²SCAN's, corrected by a fit to HSE06's own levels at 34 k-points. Near the edges the fit misses a point that is left out of it by about 6 meV, on average.", "The bands have a gap of 3.30 eV, against a gap of 2.43 eV in r²SCAN with spin–orbit coupling.", "The sums count the calculated bands' states within 1.2 eV of the band edges, with BoltzTraP2's limit on the Fermi function's argument (fd._FD_XMAX) set to 60. For the second set, our script finds the mean squared velocity at each energy in bins of 0.005 meV, on up to eight randomly shifted k-meshes.", "BoltzTraP2 interpolated the bands from 626 k-points that symmetry leaves distinct, and misses further points near the edges by about 2 meV. The crystal's lattice planes lie up to 15.0 Å apart, so each k-point near a band edge was put on a line of 16 across the zone, at right angles to those planes. As a check, the sums were repeated with lines of half as many, and with a Fourier series that is smoother from one line to the next, each time with other random shifts. That changes the given tables of Seebeck coefficients and conductivities by 4% or less, with a coefficient's size taken as at least 86 μV/K and at most 500. The values along an axis are null wherever it conducts under 2% as well as the best, since the fit's errors of a few meV can exceed the bands' own dispersion along it.", "The values without an axis are for grains of all orientations side by side. It can conduct under 5% as well along a as it does at best, so the coefficient there is of little use.", "The highest power factor is sought among the dopings of 10¹⁷ to 10²¹ per cm³ that give the coefficient the carriers' own sign, and leave the Fermi level within 0.5 eV of the gap. At 300, 600 and 900 K it is still rising at one of those limits.", "The remaining notes are on the crystal's structure and ground state.", "The crystal's relaxation moved far from the starting structure.", "The crystal lies 120 meV per atom above another structure of this formula, a measured one (COD 1525918) in space group Cmc2_1 too but with its atoms arranged differently."]}, "run_times": {"this_property": ["r²SCAN single point (28 atoms, 20 k-points): 28 s on 4 vCPUs (AMD EPYC).", "r²SCAN single point (28 atoms, 96 k-points): 26 s on 16 vCPUs (AMD EPYC).", "r²SCAN single point with band energies, 3 runs (28 atoms, 20 k-points): from 24 s (bands at 39 k-points) to 29 s (bands at 48 k-points) on 16 vCPUs (AMD EPYC), summing to 79 s.", "r²SCAN+SOC single point with band energies, 7 runs (28 atoms, 20 k-points): from 19 s (bands at 7 k-points) to 3.0 min (bands at 26 k-points) on 16 vCPUs, summing to 8.1 min.", "Gaussian-process model of a hybrid's correction to the bands, 3 runs: 2 to 4 s each on 4 vCPUs (Intel Xeon), summing to 8 s.", "HSE06+SOC single point with band energies, 5 runs (28 atoms, 9 k-points, bands at 6 k-points, light settings): 2.1 to 4.3 min each on 32 vCPUs (Intel Xeon), summing to 17 min.", "r²SCAN+SOC single point with band energies, 7 runs (28 atoms, 20 k-points, bands at 60 k-points): 2.8 to 7.4 min each on 16 vCPUs (Intel Xeon), summing to 35 min.", "BoltzTraP2, band interpolation and Boltzmann transport, 3 runs (28 atoms, 42 bands): from 30 s to 57 s (both of those: 626 irreducible k-points) on 4 vCPUs (AMD EPYC), summing to 2.1 min.", "Together these used 21 vCPU-hours."]}}